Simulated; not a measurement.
{"formula": "BaSe", "space_group": "Fm-3m", "property": "relaxed structure and ground state", "method": {"name": "r²SCAN+D3", "program": "dft", "in_general": "The crystal is relaxed with density functional theory in a plane-wave PAW code, using r²SCAN+D3, with spin. That is r²SCAN, a meta-GGA functional, with the D3(BJ) correction for dispersion forces. DFT starts from a learned potential's guess (PET-MAD or PET-OMat) where that lies near the starting structure, and from the starting structure too where the guess goes far. A few collinear magnetic orders are tried wherever a moment survives, and the relaxation keeps the starting symmetry unless such an order lowers it. All this is at 0 K, for perfectly ordered crystals, without zero-point energy, spin–orbit coupling or a Hubbard U. D3 adds an attraction between pairs of atoms, whose strength goes by their elements and their numbers of neighbours. It is used with Becke–Johnson damping and without its three-body term. D4 has one, but its pair terms differ too, since they depend on charges and have other fitted numbers. In the binding between layers, chains or molecules, that difference outweighed the triples in about half of 38 crystals that we compared. For some elements the pairs' strength can change abruptly with the number of neighbours, which put steps of up to 75 meV per atom in the energies of their measured crystals as we scaled the cells. Such steps turned up with Cr, Mn, Fe, Co, Ni, Ge, Mo, Tc, Ru, Pd, In, Sn, W, Re, Tl and Pb, though seldom with some of them."}, "structure": {"cell": {"a": 6.611}, "sites": [["Ba", "4a", 0, 0, 0], ["Se", "4b", 0.5, 0.5, 0.5]], "relaxed_in": "r²SCAN+D3", "starting_structure": "a measured one from the Crystallography Open Database", "before_relaxation": {"space_group": "Fm-3m", "cell": {"a": 6.6}, "sites": [["Ba", "4a", 0, 0, 0], ["Se", "4b", 0.5, 0.5, 0.5]]}}, "values": {"volume_Å3_per_atom": 36.11, "density_g_per_cm3": 4.97, "formation_energy_eV_per_atom": -2.409, "band_gap_eV": 2.36, "least_direct_gap_eV": 2.56, "magnetic_order": "none"}, "measured": ["Measured at an unlisted temperature: a = 6.600 Å (Wyckoff, Crystal Structures, volume 1, 1963; COD 9008601). The relaxed volume is 0.5% larger."], "notes_on_the_results": {"notes": ["Relaxed BaSe: space group Fm-3m, 2 atoms in the primitive cell, 36.11 Å³ per atom, 4.97 g/cm³", "Neighbours: Ba has 6 Se at 3.31 Å [BaSe₆ octahedron]. Se has 6 Ba at 3.31 Å.", "Formation energy: −2.409 eV per atom, from bcc Ba (space group Im-3m) and trigonal Se (space group P3_121).", "Magnetism: no moments survive from a start with parallel spins.", "Band gap (r²SCAN+D3): 2.36 eV, indirect, from Γ to X. The least direct gap is 2.56 eV, at X."]}, "run_times": {"this_calculation": ["r²SCAN+D3 single point (2 atoms, 5×5×5 k-mesh, spin-polarised): 2 s on 4 vCPUs (Intel Xeon).", "r²SCAN+D3 relaxation, 2 runs (2 atoms): 3 s (5×5×5 k-mesh, 4 steps) and 4 s (8×8×8 k-mesh, 3 steps) on 4 vCPUs (Intel Xeon).", "r²SCAN+D3 single point with band energies, 3 runs (2 atoms, 5×5×5 k-mesh): from 1 s (bands at 47 k-points) to 1 s (bands at 11 k-points) on 4 vCPUs (Intel Xeon), summing to 3 s.", "s-dftd3, D3 dispersion energies at several volumes (2 atoms): 1 s on 4 vCPUs (AMD EPYC).", "Together these used 52 vCPU-seconds."]}}